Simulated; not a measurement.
{"formula": "KZnInF6", "space_group": "P-31c", "property": "electric field gradients and quadrupole couplings", "method": {"name": "r²SCAN", "program": "dft", "known_error": "In our tests on 74 crystals, 83 quadrupole couplings of various elements lay typically 10% from the measured ones, and within 25% four times in five, though small ones can be far off."}, "notes": ["The gradients are for atoms at rest. Vzz is the tensor's principal value of largest size. A coupling is the size of eQVzz/h, for the isotope's tabulated quadrupole moment Q (Stone, IAEA, INDC(NDS)-0833, 2021).", "Spin–orbit coupling is left out, which can move the gradients at and beside In. In our tests it moved some heavy elements' by next to nothing, and Bi's in Bi₂Se₃ by over half.", "The remaining notes are on the crystal's structure and ground state.", "The gap of a halide in r²SCAN is typically 25 to 35% too narrow, by our tests."], "caution": "Some of these results are doubtful; see the notes after them.", "values": {"sites": {"K": {"Vzz_1e21_V_per_m2": -0.89, "asymmetry": 0.0, "isotope": "39K", "quadrupole_coupling_size_MHz": 1.29, "highest_NQR_line_MHz": 0.646}, "Zn": {"Vzz_1e21_V_per_m2": 0.9, "asymmetry": 0.0, "isotope": "67Zn", "quadrupole_coupling_size_MHz": 2.67, "highest_NQR_line_MHz": 0.8}, "In": {"Vzz_1e21_V_per_m2": 4.06, "asymmetry": 0.0, "Vzz_axis": "along c", "isotope": "115In", "quadrupole_coupling_size_MHz": 75.8, "highest_NQR_line_MHz": 12.6}, "F": {"Vzz_1e21_V_per_m2": -6.43, "asymmetry": 0.92}}}, "structure": {"cell": {"a": 5.505, "c": 11.248}, "sites": [["K", "2b", 0, 0, 0], ["Zn", "2c", "1/3", "2/3", 0.25], ["In", "2d", "2/3", "1/3", 0.25], ["F", "12i", 0.0064, 0.3781, 0.1505]], "relaxed_in": "r²SCAN", "starting_structure": "a calculated one from the Alexandria database"}, "ground_state": {"method": "r²SCAN", "program": "dft", "energy_above_hull_meV_per_atom": 24, "magnetic_order": "none"}, "notes_on_the_results": {"notes": ["By Löwdin's projections, In's p orbital along the axis of Vzz holds 0.31 electrons, and the two across it 0.34 each on average. These counts move charge from anions to cations, so they compare only between sites with like neighbours, and to about 0.03 electron. In our tests an imbalance of under 0.2 electron followed the gradient poorly.", "Where the asymmetry is near 1, Vzz's sign and axis say little."]}, "run_times": {"this_property": ["r²SCAN single point with electric field gradients (18 atoms, 196 k-points): 8 s on 4 vCPUs (AMD EPYC).", "r²SCAN single point (18 atoms, 196 k-points): 13 s on 4 vCPUs (AMD EPYC).", "Together these used 84 vCPU-seconds."]}}